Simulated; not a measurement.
{"property": "XPS core-level shifts at a defect", "host": "wurtzite AlN", "formula": "AlN", "space_group": "P6_3mc", "defect": "Y on a site of Al next to a vacancy of N", "symbol": "Y_Al–v_N(+1)", "charge": 1, "series": ["Core-level shifts of Y in wurtzite AlN", "Core-level shifts of the host's atoms around a guest on a site of Al next to a vacancy of N in wurtzite AlN"], "method": "Every value is calculated by DFT, and not measured, in the plane-wave PAW program VASP 6.6.1. The cell has 160 sites, on a lattice from r²SCAN in our DFT code, with one mean-value k-point, a cutoff of 410 eV and the PAW files Al_GW, N and Y_sv. The start is the lowest state of this charge in an earlier search of many sites, shapes and spins, in r²SCAN and HSE06. Its relaxation is in the meta-GGA r²SCAN, as a closed shell. That state's bonds, charges and core levels are used to choose at most three atoms, within 5.5 Å of the defect. On that structure, r²SCAN, the screened hybrid HSE06 and the GGA PBEsol give each one's binding energy as the difference of two total energies (ΔSCF), without and with a whole core hole. Its electron leaves the cell, the valence electrons relax, and the atoms and the other core electrons are held. The hole has no spin, and there is no spin–orbit coupling. Such an energy holds a constant of the PAW file, so only its shift is given, from a reference in the same supercell. Our own code aligns each cell with the perfect one by its far atoms' core levels, and takes out the potential of a charged defect's images, as Kumagai and Oba's point charges (Phys. Rev. B 89, 195205) in the crystal's calculated static permittivity. Bader charges are from critic2, with the smooth valence density summed in the whole density's basins, so they can differ from all-electron ones. The warm-ups start from neutral atoms' density, which in a charged cell draws a harmless warning from VASP's mixer (BRMIX).", "definitions": "A positive shift is to a higher binding energy. It's that between two peaks of one sample, with one Fermi level, in the limit of few defects. A defect that moves the Fermi level also moves all the peaks together, which isn't counted. A charged defect's own potential is counted, with no screening by free carriers or by a nearby defect of the other sign. The initial-state part is from the Kohn–Sham core level in the ground state, and the screening part is the rest, which is negative where the electrons screen the hole better than at the reference. The final state is the one that an SCF with a closed shell reached, and there are no satellites, widths or intensities. Few atoms lie beside a dilute defect, so a shift doesn't show that its peak could be seen. A small v is a vacancy.", "lab_check": "This method missed its lab check, whose mark was a mean miss of 25%. On 36 shifts of a host's atom with one or two known bonds changed, r²SCAN's mean miss was 0.63 eV, or 56% of the measured shifts' mean size (59% in HSE06 and 52% in PBEsol). Of the 34 that were measured at 0.3 eV or more, it gave 33 the right sign and 1 almost no shift, but it gave the smaller shift of Si–H in silicon the wrong sign. All are lines of O, C, Si, Ge or As, so no metal's line was checked, and none was measured at a lone defect in a bulk crystal. They are of the same bond at a surface, at an interface or in a film, where its strain, screening and charge differ. Our shift was too large in 13 of the 14 where our defect was charged (mostly O–H), and too small in 15 of the 22 where it was neutral. On 6 shifts between two forms of a guest, mostly in heavily doped or implanted samples, r²SCAN's mean miss was 2.55 eV (89%), with every sign right. Most of that miss is from two shifts in SiO₂ between forms of opposite charge, which it made about 2.5 times too large.", "known_error": "In our tests in r²SCAN, a cell about twice as large moved 35 shifts at 16 charged defects by a mean 0.02 eV (1.5% of their mean size) and at most 0.08, and 12 shifts at 6 neutral ones by a mean 0.04 eV (6%) and at most 0.15, at a deep defect in silicon. A cutoff of 600 eV with harder PAW files for the light elements moved 20 shifts by a mean 0.01 eV (0.7%). Like atoms' core levels in the perfect cells differ by up to 0.04 eV, and mostly by under 0.01, so a shift of under 0.1 eV means little. Searching 61 defects again, with three times the random moves, found a lower state at 7 of their 183 stable charges (4%).", "notes": ["In r²SCAN 0.11 electrons lie in Bader basins with no nucleus, in the vacancy or in bonds, and no atom's charge counts them.", "In our tests on a few gas molecules, the frozen core of this PAW file for Al put two Al 2p shifts a mean 0.15 eV (12%) off all-electron ΔSCF's in PySCF."], "lines": [{"line": "Y 3d", "atom": "Y1", "which": "the defect's own Y", "neighbours_in_r²SCAN": "4 N at 2.15 to 2.85 Å", "Bader_charge_in_r²SCAN_e": 1.84, "against": "the line of Y_Al(0) in the same crystal", "shift_eV": {"r²SCAN": 0.88, "HSE06": 0.9, "PBEsol": 0.86}, "agreement_between_methods": "The three methods agree on the sign. They span 0.04 eV, or 5% of their mean size.", "parts_in_r²SCAN_eV": {"initial_state": 1.13, "screening": -0.25}, "alignment_and_images_included_in_r²SCAN_eV": 0.37, "reference_sites_in_r²SCAN": [{"neighbours": "5 N at 2.16 to 2.92 Å", "Bader_charge_e": 1.95}]}, {"line": "N 1s", "atom": "N7", "which": "the N whose bonds the defect changes most, or one of several such, which is on or near a site of its own, 2.2 Å from the nearest part of the defect", "neighbours_in_r²SCAN": "3 Al at 1.87 Å and 1 Y at 2.19 Å", "Bader_charge_in_r²SCAN_e": -2.28, "against": "the line of N in the perfect crystal", "shift_eV": {"r²SCAN": 0.02, "HSE06": 0.04, "PBEsol": 0.06}, "agreement_between_methods": "The three methods agree that it's within 0.1 eV of zero. They span 0.04 eV.", "parts_in_r²SCAN_eV": {"initial_state": 0.19, "screening": -0.17}, "alignment_and_images_included_in_r²SCAN_eV": 0.39, "reference_sites_in_r²SCAN": [{"neighbours": "4 Al at 1.89 to 1.90 Å", "Bader_charge_e": -2.4}]}, {"line": "Al 2p", "atom": "Al2", "which": "the Al whose bonds the defect changes most, or one of several such, which is on or near a site of its own, 2.0 Å from the nearest part of the defect", "neighbours_in_r²SCAN": "3 N at 1.84 to 1.89 Å", "Bader_charge_in_r²SCAN_e": 1.85, "against": "the line of Al in the perfect crystal", "shift_eV": {"r²SCAN": 0.53, "HSE06": 0.62, "PBEsol": 0.56}, "agreement_between_methods": "The three methods agree on the sign. They span 0.09 eV, or 16% of their mean size.", "parts_in_r²SCAN_eV": {"initial_state": 0.97, "screening": -0.44}, "alignment_and_images_included_in_r²SCAN_eV": 0.39, "reference_sites_in_r²SCAN": [{"neighbours": "4 N at 1.89 to 1.90 Å", "Bader_charge_e": 2.4}]}], "structure_in_r²SCAN": {"shape": "One Y lies on a 4-fold site of Al, with 4 N at 2.15 to 2.85 Å. A 4-fold site of N is empty, 1.71 Å from the Y.", "largest_force_eV_per_Å": 0.02, "nearest_and_most_shifted_atoms": {"columns": "atom, x, y and z (Å from the defect's middle), Bader charge (e), and initial-state shift (eV; Al 2p, N 1s and Y 3d) from its own site in the perfect crystal, or for one of the defect's own atoms from its reference", "rows": ["Y1 0.000 0.824 0.234 +1.84 +1.13", "Al2 1.587 -1.823 0.344 +1.85 +0.97", "Al3 -1.587 -1.823 0.345 +1.86 +0.98", "Al4 0.001 -0.913 -2.284 +2.07 +1.04", "N5 -1.729 1.976 -0.303 -2.25 +0.09", "N6 1.730 1.975 -0.303 -2.25 +0.10", "N7 -0.001 0.966 2.423 -2.28 +0.19", "N8 0.000 0.949 -2.613 -2.39 +1.18", "N9 1.536 -1.717 2.230 -2.39 +0.74", "N10 -1.536 -1.716 2.232 -2.39 +0.74", "N11 -3.070 -0.813 -0.238 -2.39 +0.82", "N12 3.071 -0.815 -0.238 -2.39 +0.82", "Al13 -1.617 1.908 -2.169 +2.40 +0.42", "Al14 1.618 1.907 -2.169 +2.40 +0.42", "N15 -1.576 -1.753 -2.739 -2.40 +0.65", "N16 1.577 -1.755 -2.740 -2.40 +0.66"]}, "references": {"Y_Al(0)": "One Y lies on a 4-fold site of Al, with 5 N at 2.16 to 2.92 Å."}, "primitive_cell_Å": ["3.1071 0.0000 0.0000", "-1.5536 2.6908 0.0000", "0.0000 0.0000 4.9789"], "supercell_matrix": [[-4, 0, 0], [1, -2, 2], [2, 5, 0]], "nearest_image_Å": 12.4}, "run_times": ["r²SCAN relaxation in VASP, with core levels and a triplet's single point, 2 runs (159 to 160 atoms): 555 to 799 s each on 16 vCPUs (AMD EPYC, Intel Xeon).", "r²SCAN relaxation of the perfect cell in VASP, with core levels (160 atoms): 205 s on 16 vCPUs (AMD EPYC).", "r²SCAN single point in VASP, and its Bader charges in critic2, 3 runs (159 to 160 atoms): 231 to 293 s each on 16 vCPUs (AMD EPYC).", "r²SCAN single points without a core hole and with each, in VASP, from a semilocal warm-up, 4 runs (159 to 160 atoms): 252 to 925 s each on 16 vCPUs (AMD EPYC).", "HSE06 single point without a core hole, in VASP, from a semilocal warm-up, 3 runs (159 to 160 atoms): 615 to 761 s each on 16 vCPUs (AMD EPYC, Intel Xeon).", "HSE06 single point with a core hole, in VASP, from a semilocal warm-up, 6 runs (159 to 160 atoms): 383 to 557 s each on 16 vCPUs (AMD EPYC, Intel Xeon).", "PBEsol single points without a core hole and with each, in VASP, from a semilocal warm-up, 4 runs (159 to 160 atoms): 89 to 530 s each on 16 vCPUs (AMD EPYC, Intel Xeon).", "PBEsol single point without a core hole, in VASP, from a semilocal warm-up (160 atoms): 59 s on 16 vCPUs (Intel Xeon)."]}